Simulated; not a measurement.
{"formula": "Sr2Cu2O5", "space_group": "Pbam", "property": "shifts of the vibrations at Γ with pressure", "method": {"name": "harmonic modes at Γ, from force constants by perturbation theory in r²SCAN, in cells with 2% less and more volume, with the shape and atoms relaxed", "program": "The DFT code, with our own scripts for the modes and their slopes", "known_error": "In our only test on a metal, Sb, the slope was nearly twice the measured one, while in 14 insulators without moments, half of 62 measured slopes, all under 10 cm⁻¹ per GPa, were met within 0.4."}, "notes": ["A Grüneisen parameter is −d ln ν/d ln V, and a slope is that times the frequency over the bulk modulus, both at zero pressure and 0 K.", "In our tests, two codes' Grüneisen parameters differed by up to 0.15 for lines above 170 cm⁻¹, and mostly by up to 0.4 for those from 90 to 150, and none under 90 was compared. For a line near 90 cm⁻¹ that pressure softens fast, they were −5.9 and −4.4.", "In our tests on 20 non-magnetic metals in r²SCAN, 1.5 times the k-points along each axis changed the highest line's Grüneisen parameter by 3% or less in 18, and by 10 and 14% in the other two.", "The k-points can move a metal's low modes far: in our tests a denser mesh raised one by half in one metal, and made a large imaginary one real in another."], "caution": "Some of these results are doubtful; see the notes after them.", "structure": {"cell": {"a": 5.481, "b": 10.898, "c": 3.695}, "sites": [["Sr", "4g", 0.2168, 0.1348, 0], ["Cu", "4h", 0.2436, 0.3783, 0.5], ["O", "2b", 0, 0, 0.5], ["O", "4g", 0.2022, 0.4027, 0], ["O", "4h", 0.0105, 0.732, 0.5]], "relaxed_in": "r²SCAN", "starting_structure": "a calculated one from the Materials Project"}, "values": {"highest_mode_slope_cm-1_per_GPa": 6.1, "highest_mode_gruneisen_parameter": 1.29, "least_gruneisen_parameter_of_modes_from_50_cm-1": 0.68, "modes": [{"frequency_cm-1": 87, "symmetry": "Ag", "allowed_in": "Raman", "gruneisen_parameter": 1.6, "slope_cm-1_per_GPa": 1.1, "kinetic_energy_and_motion": "Sr 67%, Cu 23%"}, {"frequency_cm-1": 90, "symmetry": "B2g", "allowed_in": "Raman", "gruneisen_parameter": 1.3, "slope_cm-1_per_GPa": 1.0, "kinetic_energy_and_motion": "Sr 62%, Cu 23%, O 15%"}, {"frequency_cm-1": 103, "symmetry": "Au", "allowed_in": "neither Raman nor infrared", "gruneisen_parameter": 1.7, "slope_cm-1_per_GPa": 1.4, "kinetic_energy_and_motion": "Sr 60%, Cu 26%"}, {"frequency_cm-1": 107, "symmetry": "B2u", "allowed_in": "infrared", "gruneisen_parameter": 2.4, "slope_cm-1_per_GPa": 2.1, "kinetic_energy_and_motion": "Sr 62%, Cu 30%"}, {"frequency_cm-1": 129, "symmetry": "B1g", "allowed_in": "Raman", "gruneisen_parameter": 2.1, "slope_cm-1_per_GPa": 2.2, "kinetic_energy_and_motion": "Sr 76%, Cu 23%"}, {"frequency_cm-1": 129, "symmetry": "B3g", "allowed_in": "Raman", "gruneisen_parameter": 2.4, "slope_cm-1_per_GPa": 2.5, "kinetic_energy_and_motion": "Sr 99%"}, {"frequency_cm-1": 130, "symmetry": "B3u", "allowed_in": "infrared", "gruneisen_parameter": 2.1, "slope_cm-1_per_GPa": 2.2, "kinetic_energy_and_motion": "Sr 82%"}, {"frequency_cm-1": 131, "symmetry": "Ag", "allowed_in": "Raman", "gruneisen_parameter": 2.8, "slope_cm-1_per_GPa": 3.0, "kinetic_energy_and_motion": "Sr 68%, Cu 27%"}, {"frequency_cm-1": 139, "symmetry": "B1g", "allowed_in": "Raman", "gruneisen_parameter": 2.2, "slope_cm-1_per_GPa": 2.5, "kinetic_energy_and_motion": "Sr 92%"}, {"frequency_cm-1": 140, "symmetry": "B3u", "allowed_in": "infrared", "gruneisen_parameter": 3.0, "slope_cm-1_per_GPa": 3.4, "kinetic_energy_and_motion": "Sr 43%, Cu 37%, O 20%"}, {"frequency_cm-1": 156, "symmetry": "B2u", "allowed_in": "infrared", "gruneisen_parameter": 2.6, "slope_cm-1_per_GPa": 3.3, "kinetic_energy_and_motion": "O 35%, Sr 34%, Cu 31%"}, {"frequency_cm-1": 160, "symmetry": "Au", "allowed_in": "neither Raman nor infrared", "gruneisen_parameter": 1.7, "slope_cm-1_per_GPa": 2.2, "kinetic_energy_and_motion": "Cu 47%, Sr 39%"}, {"frequency_cm-1": 168, "symmetry": "B1g", "allowed_in": "Raman", "gruneisen_parameter": 2.2, "slope_cm-1_per_GPa": 3.0, "kinetic_energy_and_motion": "Cu 64%, O 22%"}, {"frequency_cm-1": 173, "symmetry": "B3g", "allowed_in": "Raman", "gruneisen_parameter": 0.91, "slope_cm-1_per_GPa": 1.3, "kinetic_energy_and_motion": "Cu 74%, O 25%"}, {"frequency_cm-1": 173, "symmetry": "B2g", "allowed_in": "Raman", "gruneisen_parameter": 1.58, "slope_cm-1_per_GPa": 2.2, "kinetic_energy_and_motion": "Cu 49%, Sr 36%"}, {"frequency_cm-1": 174, "symmetry": "B3u", "allowed_in": "infrared", "gruneisen_parameter": 2.64, "slope_cm-1_per_GPa": 3.8, "kinetic_energy_and_motion": "Cu 55%, O 30%"}, {"frequency_cm-1": 175, "symmetry": "B1u", "allowed_in": "infrared", "gruneisen_parameter": 1.71, "slope_cm-1_per_GPa": 2.4, "kinetic_energy_and_motion": "Sr 52%, Cu 39%"}, {"frequency_cm-1": 180, "symmetry": "Ag", "allowed_in": "Raman", "gruneisen_parameter": 2.44, "slope_cm-1_per_GPa": 3.6, "kinetic_energy_and_motion": "Cu 47%, Sr 29%, O 24%"}, {"frequency_cm-1": 188, "symmetry": "B2u", "allowed_in": "infrared", "gruneisen_parameter": 2.3, "slope_cm-1_per_GPa": 3.5, "kinetic_energy_and_motion": "O 36%, Sr 36%, Cu 27%"}, {"frequency_cm-1": 216, "symmetry": "Ag", "allowed_in": "Raman", "gruneisen_parameter": 3.0, "slope_cm-1_per_GPa": 5.3, "kinetic_energy_and_motion": "O 57%, Cu 24%, Sr 19%"}, {"frequency_cm-1": 219, "symmetry": "B2u", "allowed_in": "infrared", "gruneisen_parameter": 2.54, "slope_cm-1_per_GPa": 4.5, "kinetic_energy_and_motion": "O 77%, Sr 17%"}, {"frequency_cm-1": 221, "symmetry": "B1g", "allowed_in": "Raman", "gruneisen_parameter": 2.64, "slope_cm-1_per_GPa": 4.8, "kinetic_energy_and_motion": "O 59%, Cu 37%"}, {"frequency_cm-1": 222, "symmetry": "B3u", "allowed_in": "infrared", "gruneisen_parameter": 2.18, "slope_cm-1_per_GPa": 3.9, "kinetic_energy_and_motion": "O 80%"}, {"frequency_cm-1": 239, "symmetry": "B3u", "allowed_in": "infrared", "gruneisen_parameter": 1.95, "slope_cm-1_per_GPa": 3.8, "kinetic_energy_and_motion": "O 89%"}, {"frequency_cm-1": 245, "symmetry": "Ag", "allowed_in": "Raman", "gruneisen_parameter": 2.35, "slope_cm-1_per_GPa": 4.7, "kinetic_energy_and_motion": "O 62%, Cu 21%, Sr 17%"}, {"frequency_cm-1": 254, "symmetry": "B2u", "allowed_in": "infrared", "gruneisen_parameter": 0.93, "slope_cm-1_per_GPa": 1.9, "kinetic_energy_and_motion": "O 60%, Cu 35%"}, {"frequency_cm-1": 272, "symmetry": "B1g", "allowed_in": "Raman", "gruneisen_parameter": 1.32, "slope_cm-1_per_GPa": 2.9, "kinetic_energy_and_motion": "O 51%, Cu 38%"}, {"frequency_cm-1": 284, "symmetry": "B1u", "allowed_in": "infrared", "gruneisen_parameter": 1.89, "slope_cm-1_per_GPa": 4.4, "kinetic_energy_and_motion": "O 95%"}, {"frequency_cm-1": 285, "symmetry": "Au", "allowed_in": "neither Raman nor infrared", "gruneisen_parameter": 1.92, "slope_cm-1_per_GPa": 4.5, "kinetic_energy_and_motion": "O 91%"}, {"frequency_cm-1": 292, "symmetry": "B3u", "allowed_in": "infrared", "gruneisen_parameter": 1.22, "slope_cm-1_per_GPa": 2.9, "kinetic_energy_and_motion": "O 80%, Cu 19%"}, {"frequency_cm-1": 299, "symmetry": "Ag", "allowed_in": "Raman", "gruneisen_parameter": 1.29, "slope_cm-1_per_GPa": 3.1, "kinetic_energy_and_motion": "O 77%, Cu 23%"}, {"frequency_cm-1": 323, "symmetry": "Au", "allowed_in": "neither Raman nor infrared", "gruneisen_parameter": 1.39, "slope_cm-1_per_GPa": 3.7, "kinetic_energy_and_motion": "O 94%"}, {"frequency_cm-1": 325, "symmetry": "B2u", "allowed_in": "infrared", "gruneisen_parameter": 0.83, "slope_cm-1_per_GPa": 2.2, "kinetic_energy_and_motion": "O 76%, Cu 23%"}, {"frequency_cm-1": 331, "symmetry": "B3g", "allowed_in": "Raman", "gruneisen_parameter": 1.31, "slope_cm-1_per_GPa": 3.5, "kinetic_energy_and_motion": "O 91%"}, {"frequency_cm-1": 335, "symmetry": "Ag", "allowed_in": "Raman", "gruneisen_parameter": 0.68, "slope_cm-1_per_GPa": 1.9, "kinetic_energy_and_motion": "O 84%, Cu 15%"}, {"frequency_cm-1": 336, "symmetry": "B1u", "allowed_in": "infrared", "gruneisen_parameter": 1.34, "slope_cm-1_per_GPa": 3.7, "kinetic_energy_and_motion": "O 90%"}, {"frequency_cm-1": 337, "symmetry": "B1g", "allowed_in": "Raman", "gruneisen_parameter": 1.06, "slope_cm-1_per_GPa": 2.9, "kinetic_energy_and_motion": "O 89%"}, {"frequency_cm-1": 344, "symmetry": "B2g", "allowed_in": "Raman", "gruneisen_parameter": 1.28, "slope_cm-1_per_GPa": 3.6, "kinetic_energy_and_motion": "O 88%"}, {"frequency_cm-1": 373, "symmetry": "B1g", "allowed_in": "Raman", "gruneisen_parameter": 1.22, "slope_cm-1_per_GPa": 3.7, "kinetic_energy_and_motion": "O 83%, Cu 16%"}, {"frequency_cm-1": 375, "symmetry": "B3u", "allowed_in": "infrared", "gruneisen_parameter": 0.92, "slope_cm-1_per_GPa": 2.8, "kinetic_energy_and_motion": "O 85%"}, {"frequency_cm-1": 383, "symmetry": "B2u", "allowed_in": "infrared", "gruneisen_parameter": 1.26, "slope_cm-1_per_GPa": 4.0, "kinetic_energy_and_motion": "O 99%"}, {"frequency_cm-1": 466, "symmetry": "B3u", "allowed_in": "infrared", "gruneisen_parameter": 1.63, "slope_cm-1_per_GPa": 6.2, "kinetic_energy_and_motion": "O 97%; stretches Cu–O"}, {"frequency_cm-1": 499, "symmetry": "B2u", "allowed_in": "infrared", "gruneisen_parameter": 1.84, "slope_cm-1_per_GPa": 7.5, "kinetic_energy_and_motion": "O 98%; stretches Cu–O"}, {"frequency_cm-1": 501, "symmetry": "Ag", "allowed_in": "Raman", "gruneisen_parameter": 1.4, "slope_cm-1_per_GPa": 5.7, "kinetic_energy_and_motion": "O 81%, Cu 19%; stretches Cu–O"}, {"frequency_cm-1": 522, "symmetry": "B3g", "allowed_in": "Raman", "gruneisen_parameter": 1.83, "slope_cm-1_per_GPa": 7.8, "kinetic_energy_and_motion": "O 84%, Cu 16%; stretches Cu–O"}, {"frequency_cm-1": 545, "symmetry": "Au", "allowed_in": "neither Raman nor infrared", "gruneisen_parameter": 1.67, "slope_cm-1_per_GPa": 7.4, "kinetic_energy_and_motion": "O 87%; stretches Cu–O"}, {"frequency_cm-1": 548, "symmetry": "B2g", "allowed_in": "Raman", "gruneisen_parameter": 1.73, "slope_cm-1_per_GPa": 7.7, "kinetic_energy_and_motion": "O 82%, Cu 18%; stretches Cu–O"}, {"frequency_cm-1": 562, "symmetry": "B1g", "allowed_in": "Raman", "gruneisen_parameter": 1.26, "slope_cm-1_per_GPa": 5.8, "kinetic_energy_and_motion": "O 90%; stretches Cu–O"}, {"frequency_cm-1": 567, "symmetry": "B1u", "allowed_in": "infrared", "gruneisen_parameter": 1.62, "slope_cm-1_per_GPa": 7.5, "kinetic_energy_and_motion": "O 85%; stretches Cu–O"}, {"frequency_cm-1": 571, "symmetry": "B3u", "allowed_in": "infrared", "gruneisen_parameter": 1.4, "slope_cm-1_per_GPa": 6.5, "kinetic_energy_and_motion": "O 85%; stretches Cu–O"}, {"frequency_cm-1": 576, "symmetry": "B2u", "allowed_in": "infrared", "gruneisen_parameter": 1.29, "slope_cm-1_per_GPa": 6.1, "kinetic_energy_and_motion": "O 89%; stretches Cu–O"}], "bulk_modulus_GPa": 123, "percent_change_of_axes_for_1_percent_of_volume": {"a": 0.4, "b": 0.4, "c": 0.2}}, "ground_state": {"method": "r²SCAN", "program": "dft", "energy_above_hull_meV_per_atom": 55, "magnetic_order": "none"}, "notes_on_the_results": {"notes": ["If it's really a metal, free electrons largely hide the infrared lines.", "A separate calculation of its harmonic spectrum, by frozen waves, found no imaginary mode at its own wavevectors.", "The remaining notes are on the crystal's structure and ground state.", "Learned potentials relaxed some other structures of this formula and put them higher, and DFT didn't calculate them, so one may still be lower.", "By the formula's charges, there are holes on its Cu or its anions, which r²SCAN may spread too far. So the real crystal may have moments or a gap, as most other salts with such holes do in our calculations."]}, "run_times": {"this_property": ["r²SCAN relaxation in a fixed cell, 8 runs (18 atoms, 420 k-points): from 21 s (2 steps) to 41 s (6 steps) on 16 vCPUs (AMD EPYC), summing to 4.0 min.", "r²SCAN DFPT Γ-point phonons with their ground state, 3 runs (18 atoms, 420 k-points): 63 to 79 min each on 16 vCPUs (AMD EPYC), summing to 3.5 h.", "Together these used 57 vCPU-hours."]}}